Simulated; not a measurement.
{"formula": "Pd5Pb3", "space_group": "C2/c", "property": "relaxed structure and formation energy", "method": {"name": "r²SCAN", "program": "dft", "known_error": "On alloys and other crystals with few anions or none in our tests, it missed measured formation enthalpies by 0.05 eV per atom and volumes by 1.5% on average. Its competing phases and elements may have used any of our builds. Put on one zero, their energies agreed within 0.13 meV per atom in nine of ten, but about one magnetic run in fifty ended in another state."}, "notes": ["A learned potential took the relaxation's first steps, and DFT finished it. No distortion of lower symmetry was looked for, except any that an order of spins or orbitals brings, so the crystal may be unstable against one.", "The values with spin–orbit coupling rest on a further run, with no atom moved. All the others leave it out. In our tests on four compounds of Pb, formation energies lay 0.12 eV per atom below measured enthalpies on average without the coupling, and 0.03 below with it.", "The hull is built from a list of measured and predicted phases of these elements, in the same method. Most of those were relaxed by a learned potential and then loosely by DFT, which in a few left the potential's cell as it was.", "In our tests the cohesive energies of 22 transition metals missed by 0.4 eV per atom on average, and a compound carries its elements' errors in proportion.", "Without spin–orbit coupling, which lowers free atoms of Tl, Pb, Bi and Po, the cohesive energy is too high.", "The states at the Fermi level are averaged over about 0.1 eV.", "A label such as Pd1 counts that element's sites, in the structure's order.", "The formation energy is relative to fcc Pd (ferromagnetic in r²SCAN, unlike the real metal; the moments lower that metal by about 10 meV per Pd atom) and fcc Pb.", "Our list of phases has no other structure of this formula, so none was compared."], "structure": {"cell": {"a": 12.382, "b": 7.746, "c": 7.385, "beta": 121.07}, "sites": [["Pd", "4c", 0.25, 0.25, 0], ["Pd", "8f", 0.0792, 0.2465, 0.1581], ["Pd", "8f", 0.1714, 0.0855, 0.5915], ["Pb", "4e", 0, 0.8897, 0.25], ["Pb", "8f", 0.1482, 0.436, 0.5379]], "relaxed_in": "r²SCAN", "before_relaxation": {"source": "a calculated one from the Materials Project", "space_group": "C2", "cell": {"a": 12.477, "b": 7.829, "c": 7.46, "beta": 121.18}, "sites": [["Pd", "4c", 0.0812, 0, 0.412], ["Pd", "4c", 0.0828, 0.4929, 0.9149], ["Pd", "4c", 0.1681, 0.1624, 0.8325], ["Pd", "4c", 0.1695, 0.3329, 0.3437], ["Pd", "4c", 0.2459, 0.9966, 0.2414], ["Pb", "2a", 0, 0.1373, 0], ["Pb", "2b", 0, 0.3671, 0.5], ["Pb", "4c", 0.1463, 0.6832, 0.2898], ["Pb", "4c", 0.1507, 0.8115, 0.793]]}}, "values": {"formation_energy_eV_per_atom": -0.294, "energy_above_hull_meV_per_atom": 10, "cohesive_energy_eV_per_atom": 3.91, "band_gap_eV": 0.0, "states_at_fermi_level_per_eV_per_atom": 0.54, "unenhanced_sommerfeld_coefficient_mJ_per_K2_per_mol_of_atoms": 1.27, "density_g_per_cm3": 12.63, "volume_Å3_per_atom": 18.96, "magnetic_order": "none", "formation_energy_with_spin_orbit_eV_per_atom": -0.264, "band_gap_with_spin_orbit_eV": 0.0, "states_at_fermi_level_with_spin_orbit_per_eV_per_atom": 0.55, "dimensions_of_bonding": 3, "is_polar": false, "nearest_neighbours_Å": {"Pd–Pb": 2.74}, "neighbours": {"Pd1": "6 Pb (2 at 2.82, 2 at 2.87 and 2 at 3.30 Å) and 6 Pd (2 at 2.90, 2 at 2.94 and 2 at 2.97 Å)", "Pd2": "6 Pb at 2.82 to 3.26 Å and 6 Pd at 2.90 to 3.05 Å", "Pd3": "5 Pb at 2.74 to 2.91 Å and 6 Pd at 2.94 to 3.05 Å", "Pb1": "10 Pd at 2.76 to 3.12 Å", "Pb2": "9 Pd (7 at 2.74 to 2.89 and 2 at 3.26 to 3.30 Å) and 1 Pb at 3.55 Å"}, "lowest_mixture_of_other_formulas": [{"formula": "Pd3Pb", "space_group": "Pm-3m", "share_of_atoms": 0.5, "formation_energy_eV_per_atom": -0.317, "structure_is_from": "the Materials Project"}, {"formula": "PdPb", "space_group": "Pnma", "share_of_atoms": 0.5, "formation_energy_eV_per_atom": -0.289, "structure_is_by_analogy": true}], "energy_above_that_mixture_meV_per_atom": 10}, "notes_on_the_results": {"notes": ["The crystal's relaxation began in space group C2 with 16 atoms in the primitive cell, and ended within 0.03 Å of the higher symmetry of space group C2/c.", "The relaxed crystal is itself among the listed phases, one from the Materials Project, and the Materials Project or the COD lists a sample in that entry's space group, which needn't be the relaxed crystal's.", "No lower state came from starting with parallel spins."]}, "run_times": {"relaxation_and_ground_state": ["r²SCAN single point (16 atoms, 36 k-points, spin-polarised): 20 s on 4 vCPUs (AMD EPYC).", "r²SCAN single point, 3 runs (16 atoms, 5×5×5 k-mesh, light settings): from 8 s to 18 s (spin-polarised) on 16 vCPUs (AMD EPYC), summing to 40 s.", "r²SCAN relaxation, 2 runs (16 atoms): 35 s (5×5×5 k-mesh, 6 steps) and 63 s (336 k-points, 5 steps) on 16 vCPUs (AMD EPYC).", "r²SCAN single point with band energies (16 atoms, 150 k-points, bands at 239 k-points): 46 s on 16 vCPUs (AMD EPYC).", "r²SCAN single point with density of states (16 atoms, 60 k-points, 480-point k-mesh for the density of states): 32 s on 16 vCPUs (AMD EPYC).", "r²SCAN+SOC single point with density of states (16 atoms, 60 k-points, 480-point k-mesh for the density of states): 1.7 min on 16 vCPUs (AMD EPYC).", "Together these used 86 vCPU-minutes."]}}